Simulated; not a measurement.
{"formula": "LaNi2GeAs", "space_group": "P4/nmm", "property": "band gap", "method": {"name": "HSE06, without phonons or spin–orbit coupling", "program": "dft", "known_error": "In our tests HSE06 closed several narrow gaps, of up to 0.3 eV, and an optical one of 0.75 eV. A zero can also be false where the real crystal has a lower symmetry."}, "structure": {"origin_choice": 2, "cell": {"a": 4.166, "c": 9.728}, "sites": [["La", "2c", 0.25, 0.25, 0.2467], ["Ni", "2a", 0.75, 0.25, 0], ["Ni", "2c", 0.25, 0.25, 0.6232], ["Ge", "2b", 0.75, 0.25, 0.5], ["As", "2c", 0.25, 0.25, 0.872]], "relaxed_in": "r²SCAN", "starting_structure": "a calculated one from the Open Quantum Materials Database"}, "values": {"band_gap_eV": 0.0}, "ground_state": {"method": "r²SCAN", "program": "dft", "energy_above_hull_meV_per_atom": 37, "band_gap_eV": 0.0, "magnetic_order": "none"}, "run_times": {"this_property": ["HSE06 single point with band energies (10 atoms, 147 k-points, bands at 11 k-points): 34 s on 16 vCPUs (AMD EPYC)."]}}